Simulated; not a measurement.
{"formula": "Zr3RhN", "space_group": "Cmcm", "property": "relaxed structure and formation energy", "method": {"name": "r²SCAN", "program": "dft", "known_error": "On compounds other than oxides and halides in our tests, it missed measured formation enthalpies by 0.06 eV per atom and volumes by 1.6% on average. Its competing phases and elements may have used any of our builds. Put on one zero, their energies agreed within 0.13 meV per atom in nine of ten, but about one magnetic run in fifty ended in another state."}, "notes": ["A learned potential took the relaxation's first steps, and DFT finished it. No distortion of lower symmetry was looked for, except any that an order of spins or orbitals brings, so the crystal may be unstable against one.", "The hull is built from a list of measured and predicted phases of these elements, in the same method. Most of those were relaxed by a learned potential and then loosely by DFT, which in a few left the potential's cell as it was.", "In our tests the cohesive energies of 22 transition metals missed by 0.4 eV per atom on average, and a compound carries its elements' errors in proportion.", "The states at the Fermi level are averaged over about 0.1 eV.", "A label such as Zr1 counts that element's sites, in the structure's order.", "The formation energy is relative to ω-Zr (lower in r²SCAN than its usual form), fcc Rh and N₂ molecules.", "Our list of phases has no other structure of this formula, so none was compared."], "values": {"formation_energy_eV_per_atom": -1.195, "energy_above_hull_meV_per_atom": 0, "cohesive_energy_eV_per_atom": 6.66, "band_gap_eV": 0.0, "states_at_fermi_level_per_eV_per_atom": 0.52, "unenhanced_sommerfeld_coefficient_mJ_per_K2_per_mol_of_atoms": 1.23, "density_g_per_cm3": 7.7, "volume_Å3_per_atom": 16.85, "magnetic_order": "none", "dimensions_of_bonding": 3, "is_polar": false, "nearest_neighbours_Å": {"Zr–N": 2.28, "Zr–Rh": 2.73}, "neighbours": {"Zr1": "2 N at 2.32 Å (146° apart), 2 Rh at 2.73 Å and 10 Zr (4 at 3.20, 2 at 3.28 and 4 at 3.31 Å)", "Zr2": "2 N at 2.28 Å (92° apart), 3 Rh (2 at 2.75 and 1 at 3.08 Å) and 10 Zr at 3.16 to 3.41 Å", "Rh": "8 Zr (2 at 2.73, 4 at 2.75 and 2 at 3.08 Å)", "N": "6 Zr (4 at 2.28 and 2 at 2.32 Å) [NZr₆ octahedron]"}, "shortest_distances_of_other_pairs_Å": {"Rh–Rh": 3.28}, "lowest_mixture_of_other_formulas": [{"formula": "Zr4Rh2N", "space_group": "Fd-3m", "share_of_atoms": 0.7, "formation_energy_eV_per_atom": -1.106, "structure_is_from": "the Materials Project"}, {"formula": "Zr2N", "space_group": "P4_2/mnm", "share_of_atoms": 0.3, "formation_energy_eV_per_atom": -1.38, "structure_is_from": "the Materials Project"}], "energy_above_that_mixture_meV_per_atom": -6}, "structure": {"cell": {"a": 3.284, "b": 11.532, "c": 8.9}, "sites": [["Zr", "4c", 0, 0.0582, 0.25], ["Zr", "8f", 0, 0.371, 0.0596], ["Rh", "4c", 0, 0.7477, 0.25], ["N", "4a", 0, 0, 0]], "relaxed_in": "r²SCAN", "before_relaxation": {"source": "a calculated one from the Alexandria database", "space_group": "Cmcm", "cell": {"a": 3.298, "b": 11.608, "c": 8.947}, "sites": [["Zr", "4c", 0, 0.0569, 0.25], ["Zr", "8f", 0, 0.3708, 0.0581], ["Rh", "4c", 0, 0.7472, 0.25], ["N", "4a", 0, 0, 0]]}}, "notes_on_the_results": {"notes": ["The relaxed crystal is itself among the listed phases, one from Alexandria.", "No lower state came from starting with parallel or opposed spins."]}, "run_times": {"relaxation_and_ground_state": ["The learned potential PET-MAD, first guess at the structure, which DFT may not use (10 atoms): 13 s on 4 vCPUs (AMD EPYC).", "r²SCAN single point, 10 runs: from 7 s (10 atoms, 180 k-points, light settings) to 53 s (10 atoms, 81 k-points, spin-polarised) on 4 vCPUs, summing to 4.3 min.", "r²SCAN single point, 2 runs (20 atoms, 96 k-points, spin-polarised, light settings): 15 to 16 s each on 16 vCPUs (AMD EPYC).", "r²SCAN relaxation (10 atoms, 288 k-points, 7 steps): 66 s on 4 vCPUs (Intel Xeon Platinum 8259CL).", "r²SCAN relaxation (10 atoms, 600 k-points, 4 steps): 3 s on one H100 GPU.", "r²SCAN single point with band energies (10 atoms, 288 k-points, bands at 238 k-points): 15 s on 16 vCPUs (AMD EPYC).", "Together these used 35 vCPU-minutes and 3 s of an H100."]}}